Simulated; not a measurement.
{"title": "Selective deposition: a molecule's loss from a full layer of Si(nBu)(OH)₃ [butyltrihydroxysilane] on amorphous Si₃N₄ with 4.3 NH₂ and 4.3 NH per nm², by heat", "notation": "A star marks what is bound to the surface. Where an atom or a bond is called the face's, it may be the layer's.", "scope": "Only a few sorts of loss were searched, and “the by-product” is whatever leaves the layer. The molecule's going back as it came isn't among them. A step that takes a proton of the face's was tried only for a molecule with one nearby. No other isomer of what leaves was searched.", "series": [{"series": "Selective deposition: a molecule's loss from a layer of Si(nBu)(OH)₃ [butyltrihydroxysilane] on each surface, by heat", "what_changes": "the surface"}, {"series": "Selective deposition: a molecule's loss from a layer of each inhibitor on amorphous Si₃N₄ with 4.3 NH₂ and 4.3 NH per nm², by heat", "what_changes": "the inhibitor"}], "method": {"slab": "The slab was cut from a glass that learned NEP potentials quenched from the melt, and that r²SCAN+rVV10 relaxed to zero stress. Its lower part is held, and the cut bonds there are capped with H. The learned PET-MAD-S 1.6 annealed both the glass and the slab's top, and r²SCAN+rVV10 then chose among several forms. It carries a layer of SiC₄H₁₁O₃ from Si(nBu)(OH)₃, held by O–Si bonds, in place of some of the face's NH₂ (Si(nBu)(OH)₃ + NH₂* → SiC₄H₁₁O₃* + NH₃), with 4 in the cell, or 3.4 per nm². Learned potentials proposed that packing, and it's full by our own criterion. For each sort of loss up to three molecules were tried, from the half that the potential finds better held (or the nearest pairs, for a disulfide), and the easiest is given. A weaker one may go sooner, and the last ones later. For this record DFT relaxed all but the 39 held atoms of the slab's 169 (Si₃₅C₁₆H₆₄N₄₂O₁₂), in a periodic cell of 10.73 by 10.87 Å at 87° (1.16 nm²) that is 30 Å high.", "dft": "Plane-wave PAW DFT, with a cutoff of 540 eV (around which the plane waves fade out), the Γ point alone, Gaussian smearing of 0.01 eV and a dipole correction. Each gas is one molecule in a box, at the same cutoff. Structures were converged on r²SCAN+rVV10's own forces, to 0.03 eV/Å unless a doubt says otherwise, by our optimiser, in which a learned potential only chooses the next point. Each energy is then a single point with a search for lower electronic states, magnetic ones included. The values in HSE06-D3(BJ), optB88-vdW, rev-vdW-DF2 and ωB97M-V are such single points on r²SCAN+rVV10's structures, and not those methods' own minima or saddles.", "search_for_reactions": "The sorts of reaction were chosen by rule, from the molecule's groups and the face's sites. Each was searched with the potential PET-MAD (PET-MAD-S 1.6, learned from r²SCAN without spin), with D3(BJ) added, from many conformers at a few sites of each kind, by climbing from half-made bonds and by driving them. DFT followed the likeliest paths of the likeliest sorts, going by their tops and by how firmly their products are held. A product is its own path's, and a lower one may lie at another site. A saddle has a negative curvature in DFT, and was followed down on both sides. No barrier was searched for between the layer and a path's own start. A lower path, or another reaction altogether, may exist.", "states": "All of these are r²SCAN+rVV10's, unless a key names another method. An atom's number is its place in the cell, and a bonded neighbour is any atom within about 1.3 times the sum of the covalent radii, which at a saddle can be a mere contact. Energies count from the surface before the step, with any arriving gas far away. An imaginary wavenumber is from DFT's curvature along a direction that the optimiser's model gave, so its size is a lower limit. A slab's gap and edges are those of the whole thin slab at its k-points, surface states and underside included, so they aren't the material's own. Where a molecule has no bound empty level, its LUMO is a state of its box. The dipole is the whole cell's, and is positive where its positive end is on top. Lists of vibrations hold the other atoms still, and so can give a smaller imaginary one. Positions are those of the molecule and the atoms that hold it, with the vacuum along +z."}, "known_errors": ["This method's transition states missed our check against measurements: r²SCAN+rVV10 put 18 of 19, mostly of small molecules on silicon and metals, lower against the gas than experiments do, and was off by 0.38 eV on average (76% of their mean size, or 3.7 decades in a rate at 250 °C), and rev-vdW-DF2 by 0.30 eV (59%). A second check judged r²SCAN+rVV10's mean errors by pass marks that we fixed beforehand. Its measurements are mostly of small molecules, and its desorptions mostly of weakly bound ones, near 200 K. The 55 free-energy barriers to desorption from metals were 22% off, mostly too high, which passes, but is no better than guessing one value for all (rev-vdW-DF2 was 30% off, mostly too low, and misses). Without Au and Ag r²SCAN+rVV10's error is 32%, which would miss. The 31 on bare oxides and graphite were 18% off, which passes (rev-vdW-DF2 was 29% off, and misses). The 20 prefactors of desorption were 1.5 decades off, mostly too high, which only just passes, but is no better than guessing one value for all. The 16 free-energy barriers to a first reaction on metals were 26% off, mostly too low, which misses (rev-vdW-DF2 was 26% off, mostly too low, and misses). The 14 free-energy barriers to a layer's decomposition on metals were 51% off, mostly too high, which misses, and is no better than guessing one value for all (rev-vdW-DF2 was 50% off, and misses). The worst was four times too high, in a perfect layer that left its fragments no free site, and 3 more layers gave no value. The 10 chances that a precursor reacts at a collision were 4.2 decades off, too high in 8, which misses, and is no better than guessing one value for all (rev-vdW-DF2 was 4.0 decades off, too high in 8, and misses). About half of those references are our estimates from the dose that saturates a face, whereas the calculation is for its best site. The 12 chances that H₂ or CH₄ reacts at a collision with a metal were 1.6 decades off, too high in 12, which passes (rev-vdW-DF2 was 1.0 decades off, too high in 10, and passes). The 43 full layers' densities were 27% off, which misses. On metals the outcome was right for 42 of 43 molecules that react on heating, and 18 of 27 that leave whole, which misses. Another 5 of its slowest cases hadn't ended. No rate was checked for a precursor of Mo, Ru or Hf, on a native oxide, or for any precursor on a layer.", "Outside the rates, energies are electronic ones, extrapolated to no smearing, with no zero-point, thermal or entropy terms and no spin–orbit coupling. They hold for this slab and coverage, and the slab's size wasn't varied for this case.", "The layer is one small, perfect patch, and its neighbours' rearranging adds noise to every energy. A molecule beside a gap, a step or an earlier loss may go much sooner. One that has made further bonds to the face or to its neighbours, which this layer leaves out, may go much later.", "These are calculated steps on ideal slabs, and no forecast of whether or where a film grows, even where the methods agree. A rule that we built on such steps called 22 of 50 published cases of selective deposition rightly (44%), where always saying “no selectivity” gets 25.", "The Si₃N₄ slab isn't in its lowest form. The values here count from the slab as it was prepared, unless they say otherwise."], "doubts": ["This is one patch of 1.2 nm² of one glass, whose sites differ from each other and from other patches'. Its top has tetrahedra that share an edge, which may be unusually reactive."], "reactions": [{"sort": "loss of its tail with a proton of the face's", "equation": "C₄H₁₁O₃Si* + H* → C₄H₁₀ + H₂O₃Si*", "reacting_bonds": {"where_the_path's_search_began": "with the proton of an NH₂ bonded to one Si, for the second molecule that was tried", "bonds_to_form": ["H93–C117"], "bonds_to_break": ["Si113–C117", "N91–H93"], "pairs_that_the_search_drew_together": ["Si113–N91"]}, "outcome": "One saddle was found on the path.", "values": [{"quantity": "energy of the highest saddle, from the surface before it", "eV": {"r²SCAN+rVV10": 3.05, "HSE06-D3(BJ)": 3.16, "optB88-vdW": 3.15, "rev-vdW-DF2": 3.06, "ωB97M-V": 3.21}, "agreement": "The slab's 5 methods with dispersion agree on the sign, and span 0.16 eV, or 5% of r²SCAN+rVV10's value."}, {"quantity": "reaction energy with all the products on the surface, from the surface before it", "eV": {"r²SCAN+rVV10": -0.22, "HSE06-D3(BJ)": -0.19, "optB88-vdW": -0.13, "rev-vdW-DF2": -0.14, "ωB97M-V": -0.28}, "agreement": "The slab's 5 methods with dispersion agree on the sign, and span 0.15 eV, or 68% of r²SCAN+rVV10's value."}, {"quantity": "reaction energy with the by-product in the gas, from the surface before it", "eV": {"r²SCAN+rVV10": 0.07, "HSE06-D3(BJ)": 0.12, "optB88-vdW": 0.28, "rev-vdW-DF2": 0.13, "ωB97M-V": 0.04}, "agreement": "The slab's 5 methods with dispersion agree on the sign, and span 0.24 eV, about a value near zero."}, {"quantity": "desorption energy of the by-product, which includes the surface's relaxation afterwards, with no barrier searched for", "eV": {"r²SCAN+rVV10": 0.29, "HSE06-D3(BJ)": 0.3, "optB88-vdW": 0.41, "rev-vdW-DF2": 0.27, "ωB97M-V": 0.32}, "agreement": "The slab's 5 methods with dispersion agree on the sign, and span 0.14 eV, or 48% of r²SCAN+rVV10's value."}], "states": [{"state": "the path's start", "is": "a minimum", "energy_eV": -0.04, "lengths_Å": {"H93–C117": 3.07, "Si113–C117": 1.84, "N91–H93": 1.01, "Si113–N91": 3.82}, "bonded_neighbours_Å": {"N91": "H92 1.01, H93 1.01, Si61 1.71", "H93": "N91 1.01", "Si113": "O127 1.64, O129 1.64, O130 1.65, C117 1.84", "C117": "H126 1.10, H125 1.10, C116 1.53, Si113 1.84"}, "bader_charges_e": {"N91": -1.58, "H93": 0.41, "Si113": 3.24, "C117": -0.76}, "gap_eV": {"r²SCAN+rVV10": 4.13, "HSE06-D3(BJ)": 5.06}, "dipole_e_Å": -0.35}, {"state": "the saddle", "is": "a saddle", "energy_eV": 3.05, "lengths_Å": {"H93–C117": 1.44, "Si113–C117": 2.26, "N91–H93": 1.28, "Si113–N91": 1.89}, "angles_deg": {"Si113–C117–H93": 54, "N91–H93–C117": 147}, "imaginary_wavenumber_per_cm": 1361, "bonded_neighbours_Å": {"N91": "H92 1.02, H93 1.28, Si61 1.78, Si113 1.89", "H93": "N91 1.28, Si113 1.83", "Si113": "O127 1.65, O129 1.66, O130 1.70, H93 1.83, N91 1.89, C117 2.26", "C117": "H125 1.10, H126 1.10, C116 1.54, Si113 2.26"}, "bader_charges_e": {"N91": -1.85, "H93": 0.4, "Si113": 3.24, "C117": -0.52}, "gap_eV": {"r²SCAN+rVV10": 4.08, "HSE06-D3(BJ)": 5.0}, "dipole_e_Å": -0.28}, {"state": "the path's end", "is": "a minimum", "energy_eV": -0.22, "lengths_Å": {"H93–C117": 1.09, "Si113–C117": 4.8, "N91–H93": 4.32, "Si113–N91": 1.72}, "bonded_neighbours_Å": {"N91": "H92 1.01, Si113 1.72, Si61 1.72", "H93": "C117 1.09", "Si113": "O127 1.62, O129 1.64, O130 1.65, N91 1.72", "C117": "H125 1.09, H93 1.09, H126 1.09, C116 1.52"}, "bader_charges_e": {"N91": -2.02, "H93": -0.02, "Si113": 3.31, "C117": 0.02}, "gap_eV": {"r²SCAN+rVV10": 4.12, "HSE06-D3(BJ)": 5.05}, "dipole_e_Å": -0.28}, {"state": "the surface after the step", "is": "a minimum", "lengths_Å": {"Si113–N91": 1.72}, "bonded_neighbours_Å": {"N91": "H92 1.01, Si113 1.72, Si61 1.72", "Si113": "O127 1.62, O129 1.64, O130 1.66, N91 1.72"}, "bader_charges_e": {"N91": -2.01, "Si113": 3.31}, "gap_eV": {"r²SCAN+rVV10": 4.12, "HSE06-D3(BJ)": 5.05}, "band_edges_from_the_vacuum_eV": {"r²SCAN+rVV10": {"highest_filled": -5.78, "lowest_empty": -1.66}, "HSE06-D3(BJ)": {"highest_filled": -6.44, "lowest_empty": -1.39}}, "dipole_e_Å": -0.34}, {"state": "the leaving gas", "is": "a molecule of C₄H₁₀", "lengths_Å": {"H93–C117": 1.09}, "bonded_neighbours_Å": {"H93": "C117 1.09", "C117": "H93 1.09, H125 1.09, H126 1.09, C116 1.52"}, "bader_charges_e": {"H93": -0.02, "C117": 0.05}, "homo_lumo_gap_eV": {"r²SCAN+rVV10": 7.78, "HSE06-D3(BJ)": 8.17}}], "vibrations_at_its_top": {"method": "r²SCAN+rVV10, harmonic, with imaginary wavenumbers written as negative", "moving_atoms": "C4H11NSi", "zero_point_energy_less_the_reactants_eV": -0.12, "wavenumbers_per_cm": [3435, 3119, 3091, 3077, 3031, 3019, 3007, 2999, 2958, 2943, 1692, 1534, 1511, 1496, 1487, 1472, 1427, 1392, 1368, 1350, 1299, 1273, 1211, 1173, 1134, 1086, 1065, 1052, 975, 884, 859, 801, 774, 716, 652, 642, 599, 553, 491, 439, 395, 375, 354, 250, 214, 185, 136, 118, 62, 42, -1359]}, "positions_Å": {"the saddle": "Si61 9.43 2.72 12.31; N91 9.10 2.76 14.05; H92 8.13 2.99 14.25; H93 9.69 3.38 15.00; Si113 9.88 1.58 15.30; C114 9.54 4.95 19.15; C115 10.16 3.57 18.96; C116 10.84 3.41 17.59; C117 9.85 3.54 16.42; H118 8.80 5.16 18.38; H119 9.04 5.03 20.12; H120 10.31 5.72 19.11; H121 9.37 2.81 19.07; H122 10.89 3.38 19.75; H123 11.63 4.16 17.51; H124 11.39 2.47 17.57; H125 8.82 3.43 16.79; H126 9.88 4.58 16.05; O127 9.66 0.91 16.80; O129 11.44 1.69 14.74; O130 9.34 0.13 14.59", "the surface after the step": "Si61 9.42 2.73 12.30; N91 9.09 2.76 13.99; H92 8.29 3.28 14.33; Si113 9.91 1.76 15.13; O127 9.78 2.34 16.63; O129 11.49 1.73 14.69; O130 9.40 0.19 15.11"}}], "other_sorts_that_were_searched": [{"sort": "leaving with a proton of the face's", "equation": "C₄H₁₁O₃Si* + H* → Si(nBu)(OH)₃", "outcome": "The potential ranked it behind those above, so DFT didn't follow it."}], "rates": {"about": "Rates are by transition-state theory, from each named method's energies on r²SCAN+rVV10's structures, with a value for each temperature. The spread is the range of the methods' logarithms. rev-vdW-DF2 and optB88-vdW are close kin, so their agreement shows little. Gases are ideal, with their translation, rigid rotation, symmetry number and spin. Calculated vibrations are r²SCAN+rVV10's harmonic ones, of the whole molecule and of the surface's light atoms that it engages. A small imaginary one counts as real, and any under 50 cm⁻¹ is raised to that. Every site is taken to cover 0.2 nm², to match the calculated one, to ignore its neighbours and to trap each molecule that strikes it while it's empty. Desorption follows from that by detailed balance. “At once” marks a constant over kT/h, about 10¹³ s⁻¹, where this theory fails and no spread is given. A reaction's rate is how fast an unreacted site is converted for good, if that were its only reaction. A layer's group that leaves as a molecule counts as lost only once it's in the gas. Tunnelling, other conformers and a weakly bound molecule's free gliding are left out, so the spread isn't the whole error. These are single steps on an ideal face, and not rates of growth.", "celsius": [150, 250, 350, 450], "reactions": [{"equation": "C₄H₁₁O₃Si* + H* → C₄H₁₀ + H₂O₃Si*", "vibrations": "calculated", "over_its_transition_state": {"log10_prefactor_per_second_at_250_C": 12.3, "arrhenius_activation_energy_eV_at_250_C": {"r²SCAN+rVV10": 2.93, "rev-vdW-DF2": 2.94, "optB88-vdW": 3.03, "HSE06-D3(BJ)": 3.04, "ωB97M-V": 3.1}, "log10_rate_constant_per_second": {"r²SCAN+rVV10": [-22.6, -15.9, -11.4, -8.1], "rev-vdW-DF2": [-22.8, -16.1, -11.5, -8.2], "optB88-vdW": [-23.7, -16.9, -12.2, -8.8], "HSE06-D3(BJ)": [-23.9, -17.0, -12.3, -8.9], "ωB97M-V": [-24.6, -17.5, -12.7, -9.3], "spread": [2.0, 1.6, 1.3, 1.2]}}, "log10_reverse_rate_constant_per_second": {"r²SCAN+rVV10": [-26.8, -19.7, -14.8, -11.2], "rev-vdW-DF2": [-26.0, -19.0, -14.2, -10.7], "optB88-vdW": [-26.9, -19.7, -14.8, -11.3], "HSE06-D3(BJ)": [-27.7, -20.4, -15.4, -11.7], "ωB97M-V": [-29.5, -21.8, -16.6, -12.8], "spread": [3.5, 2.8, 2.4, 2.1]}, "desorption_of_its_by_product": {"log10_rate_constant_per_second": {"r²SCAN+rVV10": ["at once", "at once", "at once", "at once"], "rev-vdW-DF2": ["at once", "at once", "at once", "at once"], "optB88-vdW": [11.8, 12.5, 13.0, "at once"], "HSE06-D3(BJ)": ["at once", "at once", "at once", "at once"], "ωB97M-V": [12.9, "at once", "at once", "at once"]}}, "log10_rate_per_site_per_second": {"r²SCAN+rVV10": [-22.6, -15.9, -11.4, -8.1], "rev-vdW-DF2": [-22.8, -16.1, -11.5, -8.2], "optB88-vdW": [-23.7, -16.9, -12.2, -8.8], "HSE06-D3(BJ)": [-23.9, -17.0, -12.3, -8.9], "ωB97M-V": [-24.6, -17.5, -12.7, -9.3], "spread": [2.0, 1.6, 1.3, 1.2]}}]}, "run_times": ["r²SCAN+rVV10 relaxation, with the learned potential PET-MAD choosing the steps, 2 runs (155 to 169 atoms): 36 to 54 s each on 16 vCPUs (AMD EPYC).", "r²SCAN+rVV10 single point, with a search for lower electronic states, 6 runs (155 to 169 atoms): 54 to 320 s each on 16 vCPUs (AMD EPYC, Intel Xeon).", "search for the step's paths with the learned potential PET-MAD and D3(BJ), 2 runs (169 atoms): 7,140 to 8,155 s each on 32 vCPUs (AMD EPYC).", "r²SCAN+rVV10 search for saddles and their ends in the DFT code, with the learned potential PET-MAD choosing the steps (169 atoms): 1,365 s on 16 vCPUs (AMD EPYC).", "r²SCAN+rVV10 relaxation of a molecule in the DFT code, with the learned potential PET-MAD choosing the steps (14 atoms): 111 s on 8 vCPUs (Intel Xeon).", "r²SCAN+rVV10 single point of a molecule in the DFT code, with a search for lower electronic states (14 atoms): 124 s on 8 vCPUs (Intel Xeon).", "rev-vdW-DF2 single point of a molecule in the DFT code, with a search for lower electronic states (14 atoms): 84 s on 8 vCPUs (Intel Xeon).", "optB88-vdW single point of a molecule in the DFT code, with a search for lower electronic states (14 atoms): 95 s on 8 vCPUs (Intel Xeon).", "HSE06-D3(BJ) single point of a molecule in the DFT code, with a search for lower electronic states (14 atoms): 122 s on 8 vCPUs (Intel Xeon).", "ωB97M-V single point of a molecule in the DFT code, with a search for lower electronic states (14 atoms): 266 s on 8 vCPUs (Intel Xeon).", "rev-vdW-DF2 single point, with a search for lower electronic states (169 atoms): 71 s on 16 vCPUs (Intel Xeon).", "optB88-vdW single point, with a search for lower electronic states (169 atoms): 42 s on 16 vCPUs (AMD EPYC).", "HSE06-D3(BJ) single point, with a search for lower electronic states (169 atoms): 279 s on 16 vCPUs (Intel Xeon).", "ωB97M-V single point, with a search for lower electronic states (169 atoms): 808 s on 16 vCPUs (Intel Xeon).", "rev-vdW-DF2 single points on 4 structures in the DFT code, with a search for lower electronic states (169 atoms): 246 s on 16 vCPUs (Intel Xeon).", "optB88-vdW single points on 4 structures in the DFT code, with a search for lower electronic states (169 atoms): 448 s on 16 vCPUs (Intel Xeon).", "HSE06-D3(BJ) single points on 4 structures in the DFT code, with a search for lower electronic states (169 atoms): 930 s on 16 vCPUs (Intel Xeon).", "ωB97M-V single points on 4 structures in the DFT code, with a search for lower electronic states (169 atoms): 3,987 s on 16 vCPUs (Intel Xeon).", "r²SCAN+rVV10 force constants by finite differences in the DFT code, 7 runs (155 to 169 atoms): 214 to 1,331 s each on 16 vCPUs (AMD EPYC, Intel Xeon).", "r²SCAN+rVV10 force constants by finite differences in the DFT code (14 atoms): 961 s on 8 vCPUs (Intel Xeon)."]}